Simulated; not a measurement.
{"formula": "Li2NbI6", "space_group": "R-3", "property": "effective masses", "method": {"name": "r²SCAN+rVV10 without spin–orbit coupling or phonons, as the bare bands' conductivity masses, averaged over each edge's carriers at 300 K", "program": "The DFT code and BoltzTraP2 26.3.1", "known_error": "We have no test on magnets or on bands as narrow as its holes', whose masses depend strongly on the functional, and whose real carriers often hop as small polarons."}, "notes": ["A carrier's mass is the harmonic mean over directions.", "The distance to the next band is the least at one k-point, among the states within 0.1 eV of the edge.", "The masses are averaged over magnetic domains.", "A density-of-states mass is that of one band with both spins which would hold as many carriers.", "Spin–orbit coupling on its heavy atoms can change the masses markedly.", "The moments are held in their order, which a real crystal may have lost at 300 K. Another order, even of nearly the same energy, can halve or double a heavy mass.", "Coordinates of k are in the reciprocal axes of the conventional cell.", "The remaining notes are on the crystal's structure and ground state.", "Without a U, the gap in r²SCAN+rVV10 of a compound with moments on an open d shell can be several times too narrow.", "r²SCAN+rVV10 can choose the wrong magnetic order, or give one to a crystal that really has none."], "caution": "Some of these results are doubtful; see the notes after them.", "structure": {"cell": {"a": 7.153, "c": 20.071}, "sites": [["Li", "6c", 0, 0, 0.3324], ["Nb", "3a", 0, 0, 0], ["I", "18f", 0.0022, 0.3204, 0.082]], "relaxed_in": "r²SCAN+rVV10", "starting_structure": "a calculated one, made by putting other elements into a structure from the Materials Project or the Crystallography Open Database and relaxing it with the learned potential PET-OMat"}, "values": {"electron_mass_mₑ": 1.5, "electron_masses_by_direction_mₑ": {"in the ab plane": 1.6, "along c": 1.3}, "electron_density_of_states_mass_mₑ": 0.88, "effective_density_of_conduction_states_at_300_K_per_cm3": 2.1e+19, "conduction_bottom_at": "Γ", "distance_to_the_next_conduction_band_of_its_spin_eV": 0.13, "distance_to_the_conduction_bottom_of_the_other_spin_eV": 0.57, "hole_mass_mₑ": 3.3, "hole_masses_by_direction_mₑ": {"in the ab plane": 3.0, "along c": 4.1}, "hole_density_of_states_mass_mₑ": 3.7, "effective_density_of_valence_states_at_300_K_per_cm3": 1.8e+20, "valence_top_at": "near k = (0.22, 0.34, 0.17)", "distance_to_the_next_valence_band_of_its_spin_eV": 0.67, "distance_to_the_valence_top_of_the_other_spin_eV": 0.78}, "ground_state": {"method": "r²SCAN+rVV10", "program": "dft", "energy_above_hull_meV_per_atom": 11, "magnetic_order": "ferromagnetic"}, "notes_on_the_results": {"notes": ["HSE06 puts the valence top near k = (0.1, 0.45, 0.14), so the holes' masses may differ from these.", "The gap of these bands, 0.19 eV, is well under HSE06's, 1.04, so their edges may be other states than the real ones, or have other shapes.", "The remaining notes are on the crystal's structure and ground state.", "A distortion to a lower symmetry strains the crystal by up to 0.5% and shifts atoms by up to 0.03 Å, which is averaged out in the structure that is given."]}, "run_times": {"this_property": ["r²SCAN+rVV10 single point with band energies, 6 runs (9 atoms, 168 k-points, spin-polarised): from 16 s (bands at 1 k-point) to 98 s (bands at 320 k-points) on 16 vCPUs, summing to 6.4 min.", "BoltzTraP2, band interpolation and Boltzmann transport (9 atoms, 3 bands, 642 irreducible k-points): 7 s on 4 vCPUs (AMD EPYC).", "Together these used 1.7 vCPU-hours."]}}